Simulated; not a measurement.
{"formula": "GaPSe4", "space_group": "C222_1", "property": "effective masses", "method": {"name": "r²SCAN+rVV10 without spin–orbit coupling or phonons, as the bare bands' conductivity masses, averaged over each edge's carriers at 300 K", "program": "The DFT code and BoltzTraP2 26.3.1", "known_error": "In our tests against HSE06 with spin–orbit coupling, r²SCAN's mean masses were 8% off for the electrons of 12 semiconductors and 13% off for the holes of nine, which were mostly too light."}, "notes": ["A carrier's mass is the harmonic mean over directions.", "The distance to the next band is the least at one k-point, among the states within 0.1 eV of the edge.", "Coordinates of k are in the reciprocal axes of the conventional cell.", "The remaining notes are on the crystal's structure and ground state.", "The gap in r²SCAN+rVV10 is typically 20 to 30% too narrow, by our tests."], "structure": {"cell": {"a": 8.582, "b": 8.663, "c": 8.247}, "sites": [["Ga", "4a", 0.1717, 0, 0], ["P", "4b", 0, 0.3379, 0.25], ["Se", "8c", 0.0226, 0.2102, 0.4797], ["Se", "8c", 0.2119, 0.4882, 0.2358]], "relaxed_in": "r²SCAN+rVV10", "starting_structure": "a calculated one from the Alexandria database"}, "values": {"electron_mass_mₑ": 0.7, "electron_masses_by_direction_mₑ": {"along a": 0.51, "along c": 0.63, "along b": 1.3}, "electron_density_of_states_mass_mₑ": 1.1, "effective_density_of_conduction_states_at_300_K_per_cm3": 2.9e+19, "conduction_bottom_at": "near k = (0, 0.75, 0)", "distance_to_the_next_conduction_band_eV": 0.14, "hole_mass_mₑ": 0.64, "hole_masses_by_direction_mₑ": {"along a": 0.51, "along b": 0.7, "along c": 0.78}, "hole_density_of_states_mass_mₑ": 0.6, "effective_density_of_valence_states_at_300_K_per_cm3": 1.2e+19, "valence_top_at": "Γ", "distance_to_the_next_valence_band_eV": 0.19}, "ground_state": {"method": "r²SCAN+rVV10", "program": "dft", "energy_above_hull_meV_per_atom": 51, "magnetic_order": "none"}, "notes_on_the_results": {"notes": ["The remaining notes are on the crystal's structure and ground state.", "The crystal lies 51 meV per atom above another structure of this formula, one built by analogy with a form of GaPS₄, in space group P2_1/c."]}, "run_times": {"this_property": ["r²SCAN+rVV10 single point with band energies, 5 runs (12 atoms, 32 k-points): from 12 s (bands at 42 k-points) to 64 s (bands at 191 k-points) on 16 vCPUs, summing to 2.4 min.", "r²SCAN+rVV10 single point with band energies, 2 runs (12 atoms, 32 k-points): 10 s (bands at 1 k-point) and 25 s (bands at 23 k-points) on 4 vCPUs (Intel Xeon).", "BoltzTraP2, band interpolation and Boltzmann transport (12 atoms, 6 bands, 467 irreducible k-points): 10 s on 4 vCPUs (AMD EPYC).", "Together these used 41 vCPU-minutes."]}}